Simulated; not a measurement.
{"formula": "CdS", "space_group": "P6_3mc", "property": "point defect", "of": {"defect": "S on Cd's site", "site": ["Cd", "2b", "1/3", "2/3", 0.2502]}, "method": {"name": "DD-RSH-CAM supercell at one k-point, with the atoms held where r²SCAN+rVV10 left them after a search in PBEsol, and corrected for its size", "program": "VASP 6.6.1, with our DFT code for the band gap and the permittivities, and pydefect 0.10.1 for the correction", "known_error": "This sort of defect wasn't checked systematically, but donors' levels deeper than 0.1 eV were 0.4 eV from measured ones on average, and anion vacancies' 0.2 eV."}, "notes": ["Charges from +4 to −2 were calculated, in a supercell of 56 atoms whose images lie 11.0 Å apart. There, at one mean-value k-point, away from Γ, VASP relaxed 28 defect structures with PBEsol, and then, with r²SCAN+rVV10, the best at each charge that the defect held. A relaxation stops, often at its first step in the second functional, once it is predicted to gain under 4 meV more in the first or 8 meV in the second, and that gain is counted. One that runs out of steps may have up to 50 meV left. The size correction (after Kumagai and Oba) uses a static permittivity of 8.7 to 9.0 by axis. Of two sites it is on the one that is lowest at a charge of +4, by 0.11 eV in PBEsol. Its other charges were started only there, and on another site its levels may differ.", "Only the nearest neighbours are listed, so longer bonds may be left out.", "The remaining notes are on the crystal's structure and ground state.", "A crystal with this formula and space group has been made, but this one began from another, predicted structure, and needn't have the same arrangement of atoms.", "The gap in r²SCAN+rVV10 is typically 20 to 30% too narrow, by our tests."], "caution": "Some of these results are doubtful; see the notes after them.", "values": {"host_band_gap_eV": 2.77, "stable_charges": [2, 1, 0, -1, -2], "transition_levels": [{"charges": "+2/+1", "above_valence_band_eV": 0.45, "below_conduction_band_eV": 2.32}, {"charges": "+1/0", "above_valence_band_eV": 1.28, "below_conduction_band_eV": 1.5}, {"charges": "0/-1", "above_valence_band_eV": 2.22, "below_conduction_band_eV": 0.56}, {"charges": "-1/-2", "above_valence_band_eV": 2.5, "below_conduction_band_eV": 0.28}]}, "structure": {"cell": {"a": 4.141, "c": 13.489}, "sites": [["Cd", "2a", 0, 0, 0], ["Cd", "2b", "1/3", "2/3", 0.2502], ["S", "2a", 0, 0, 0.188], ["S", "2b", "1/3", "2/3", 0.4382]], "relaxed_in": "r²SCAN+rVV10", "starting_structure": "a calculated one from the Alexandria database"}, "ground_state": {"method": "r²SCAN+rVV10", "program": "our DFT code", "energy_above_hull_meV_per_atom": 0, "magnetic_order": "none"}, "notes_on_the_results": {"notes": ["VASP then ran DD-RSH-CAM on five of the defect's structures and on the perfect cell, with the atoms held. Those are the states that were stable in r²SCAN or might become so, and the hybrid hasn't tested any other charge. The valence-band top is the perfect cell's highest level, moved by r²SCAN's step from its k-point to the true top, and the gap of 2.8 eV is DD-RSH-CAM's by our DFT code. DD-RSH-CAM's share of exact exchange falls from 100% at short range to 18% at long range, which is the inverse of the crystal's electronic permittivity, and is half way between at 0.4 Å.", "As the Fermi level rises through the gap, the defect's charge goes from +2 to +1, then 0, then −1, then −2. (+2/+1) lies 0.45 eV above the valence-band top and 2.32 eV below the conduction-band bottom. (+1/0) lies 1.28 eV above the valence-band top and 1.50 eV below the conduction-band bottom. (0/−1) lies 2.22 eV above the valence-band top and 0.56 eV below the conduction-band bottom. (−1/−2) lies 2.50 eV above the valence-band top and 0.28 eV below the conduction-band bottom.", "Counting from the valence-band top, the study from r²SCAN+rVV10's energies, in HSE06's gap of 2.2 eV, has (+2/+1) at 0.16 eV; (+1/0) at 0.74 eV; (0/−1) at 1.74 eV; (−1/−2) at 1.91 eV. That puts (+2/+1) 2.02 eV, (+1/0) 1.44 eV, (0/−1) 0.44 eV and (−1/−2) 0.27 eV below HSE06's conduction-band bottom.", "At a charge of +2, it has 3 S at 2.07 to 2.65 Å, where Cd had 4 S at 2.53 Å (of which 1 S is now 2.74 Å away). At a charge of +1, with one unpaired electron and 83% of the atoms' spin on three S, it has 2 S at 2.08 to 2.13 Å, where Cd had 4 S at 2.53 Å (of which 2 S are now 2.90 to 2.93 Å away), and lies 0.5 Å off the site. At a charge of 0, it has 3 S at 2.23 to 2.45 Å, where Cd had 4 S at 2.53 Å (of which 1 S is now 3.32 Å away), and lies 0.9 Å off the site. At a charge of −1, with one unpaired electron and 64% of the atoms' spin on one S, it has 1 S at 2.10 Å, where Cd had 4 S at 2.53 Å (of which 3 S are now 2.76 to 3.38 Å away), and lies 1.2 Å off the site. At a charge of −2, it has 1 S at 2.10 Å, where Cd had 4 S at 2.53 Å (of which 3 S are now 3.15 to 3.62 Å away), and lies 1.8 Å off the site, and one S atom has moved 1.0 Å away from the defect's site.", "At a charge of +2, DD-RSH-CAM leaves a force of 0.9 eV/Å, net of any in the perfect cell, on an atom, so that state might gain up to some tenths of an eV by relaxing.", "That near the conduction-band bottom, and at so high a charge, (−1/−2) may not lie in the gap at all, given the error of the correction for the cell's size."]}, "run_times": {"this_property": ["Our DFT code, r²SCAN DFPT permittivity and Born charges with their ground state (8 atoms, 98 k-points, 300-point k-mesh for the density and further k-points of its own for the field's response): 57 s on 4 vCPUs (AMD EPYC).", "Our DFT code, RPA@r²SCAN dielectric matrix at one q-point with its ground state (8 atoms, 4 k-points, 836 empty bands, 150 eV screening cutoff): 11 s on 16 vCPUs (AMD EPYC).", "Our DFT code, DD-RSH-CAM single point (8 atoms, 72 k-points): 35 s on 16 vCPUs (AMD EPYC).", "Our DFT code, r²SCAN single point, 2 runs (8 atoms): 5 s (72 k-points) and 13 s (243 k-points) on 4 vCPUs (AMD EPYC).", "Our DFT code, r²SCAN single point with band energies, 3 runs (8 atoms): from 8 s (72 k-points, bands at 46 k-points) to 10 s (147 k-points, bands at 4 k-points) on 4 vCPUs (AMD EPYC), summing to 27 s.", "Our DFT code, HSE06 single point (8 atoms, 72 k-points): 27 s on 16 vCPUs (AMD EPYC).", "Our DFT code, r²SCAN DFPT Γ-point phonons, permittivity and Born charges with their ground state (8 atoms, 98 k-points, 300-point k-mesh for the density and further k-points of its own for the field's response): 65 s on 16 vCPUs (AMD EPYC).", "pydefect, finite-size charge corrections, 30 runs: 2 to 3 s each on 4 vCPUs, summing to 79 s.", "Its runs, timed or not, include those on the perfect crystal, and the semilocal search for the defect's structures."]}}